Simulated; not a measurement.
{"formula": "Ba3Bi2O", "space_group": "Cmcm", "property": "relaxed structure and formation energy", "method": {"name": "r²SCAN+rVV10", "program": "our DFT code", "known_error": "On compounds with a large volume per atom in our tests, it missed measured formation enthalpies by 0.06 eV per atom and volumes by 1.7% on average. Its competing phases and elements may have used one too. Put on one zero, their energies agreed within 0.13 meV per atom in nine of ten, but about one magnetic run in fifty ended in another state."}, "notes": ["A learned potential took the relaxation's first steps, and DFT finished it. No distortion of lower symmetry was looked for, except any that an order of spins or orbitals brings, so the crystal may be unstable against one.", "The values with spin–orbit coupling rest on a further run, with no atom moved. All the others leave it out. In our tests on six compounds, our DFT code and VASP differed by 0.01 eV per atom on average in the coupling's effect on the formation energy.", "The hull is built from a list of measured and predicted phases of these elements, in the same method. Most of those were relaxed by a learned potential and then loosely by DFT, which in a few left the potential's cell as it was.", "Without spin–orbit coupling, which lowers free atoms of Tl, Pb, Bi and Po, the cohesive energy is too high.", "The states at the Fermi level are averaged over about 0.1 eV.", "A label such as Ba1 counts that element's sites, in the structure's order.", "The formation energy is relative to bcc Ba, rhombohedral Bi and O₂ molecules."], "values": {"formation_energy_eV_per_atom": -1.655, "energy_above_hull_meV_per_atom": 58, "cohesive_energy_eV_per_atom": 4.09, "band_gap_eV": 0.0, "states_at_fermi_level_per_eV_per_atom": 0.19, "unenhanced_sommerfeld_coefficient_mJ_per_K2_per_mol_of_atoms": 0.44, "density_g_per_cm3": 6.67, "volume_Å3_per_atom": 35.09, "magnetic_order": "none", "formation_energy_with_spin_orbit_eV_per_atom": -1.669, "band_gap_with_spin_orbit_eV": 0.0, "states_at_fermi_level_with_spin_orbit_per_eV_per_atom": 0.22, "dimensions_of_bonding": 3, "is_polar": false, "nearest_neighbours_Å": {"Ba–O": 2.45, "Ba–Bi": 3.67}, "neighbours": {"Ba1": "2 O at 2.57 Å (104° apart) and 4 Bi (2 at 3.71 and 2 at 3.89 Å)", "Ba2": "1 O at 2.45 Å, 6 Bi (2 at 3.67, 2 at 3.72 and 2 at 3.77 Å) and 1 Ba at 3.77 Å", "Bi1": "8 Ba (4 at 3.72 and 4 at 3.77 Å)", "Bi2": "8 Ba (4 at 3.67, 2 at 3.71 and 2 at 3.89 Å)", "O": "4 Ba (2 at 2.45 and 2 at 2.57 Å) [OBa₄ tetrahedron, angles 104 to 112°]"}, "shortest_distances_of_other_pairs_Å": {"Bi–Bi": 3.84}, "lowest_mixture_of_other_formulas": [{"formula": "Ba2BiO", "space_group": "I4/m", "share_of_atoms": 0.667, "formation_energy_eV_per_atom": -2.017, "structure_is_from": "our own calculations"}, {"formula": "Ba11Bi10", "space_group": "Immm", "share_of_atoms": 0.269, "formation_energy_eV_per_atom": -1.142, "structure_is_by_analogy": true}, {"formula": "Ba2Bi3", "space_group": "Immm", "share_of_atoms": 0.064, "formation_energy_eV_per_atom": -0.952, "structure_is_from": "the Materials Project"}], "energy_above_that_mixture_meV_per_atom": 58}, "structure": {"cell": {"a": 4.038, "b": 27.169, "c": 7.676}, "sites": [["Ba", "4c", 0, 0.2044, 0.25], ["Ba", "8f", 0, 0.408, 0.0047], ["Bi", "4c", 0, 0.0025, 0.25], ["Bi", "4c", 0, 0.819, 0.25], ["O", "4c", 0, 0.6461, 0.25]], "relaxed_in": "r²SCAN+rVV10", "before_relaxation": {"source": "a calculated one from the Alexandria database", "space_group": "Cmcm", "cell": {"a": 4.154, "b": 27.482, "c": 7.77}, "sites": [["Ba", "4c", 0, 0.2042, 0.25], ["Ba", "8f", 0, 0.4082, 0.0041], ["Bi", "4c", 0, 0.0024, 0.25], ["Bi", "4c", 0, 0.8194, 0.25], ["O", "4c", 0, 0.6471, 0.25]]}}, "notes_on_the_results": {"notes": ["Another structure of this formula, one built by analogy with a form of Ba₃Sb₂O, in space group Pbam, lies 30 meV per atom below the crystal. That structure has a formation energy of −1.685 eV per atom and 35.0 Å³ per atom, and is listed with 24 atoms in its primitive cell. On its own mesh of k-points, that structure's gap is 0.4 eV in r²SCAN+rVV10 (a full calculation, which looks between those k-points, may find it up to 1 eV narrower, or closed).", "No moments survive from a start with parallel spins. The first, coarse run had moments, which died in the relaxation."]}, "run_times": {"relaxation_and_ground_state": ["The learned potential PET-MAD, first guess at the structure, which DFT may not use (12 atoms): 16 s on 4 vCPUs (Intel Xeon).", "Our DFT code, r²SCAN+rVV10 single point, 3 runs (12 atoms): from 19 s (135 k-points, light settings) to 44 s (135 k-points, spin-polarised, light settings) on 4 vCPUs (Intel Xeon Platinum 8488C), summing to 91 s.", "Our DFT code, r²SCAN+rVV10 relaxation (12 atoms, 135 k-points, spin-polarised, 7 steps): 1.7 min on 4 vCPUs (Intel Xeon 6975P-C).", "Our DFT code, r²SCAN+rVV10 relaxation, 2 runs (12 atoms): 4 s (288 k-points, 5 steps) and 5 s (135 k-points, spin-polarised, 7 steps) on one H100 GPU.", "Our DFT code, r²SCAN+rVV10 single point with band energies (12 atoms, 120 k-points, bands at 123 k-points): 4 s on one H100 GPU.", "Our DFT code, r²SCAN+rVV10 single point with density of states (12 atoms, 80 k-points, 640-point k-mesh for the density of states): 10 s on 16 vCPUs (AMD EPYC).", "Our DFT code, r²SCAN+rVV10+SOC single point with density of states (12 atoms, 80 k-points, 640-point k-mesh for the density of states): 55 s on 16 vCPUs (Intel Xeon 6975P-C).", "Together these used 31 vCPU-minutes and 13 s of an H100."]}}